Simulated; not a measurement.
{"material": "amorphous SiO₂/largely crystalline HfO₂ with an oxide layer of 50% Tm and 50% Zr", "family": "dipole layers between amorphous silica and largely crystalline hafnia", "design": {"dopant": "Tm", "codopant": "Zr", "share": 50}, "added_cations_1e14_per_cm2": {"Tm": 3.63, "Zr": 3.63}, "method": "Learned potentials made this structure. NEP89 quenched the two films, and PET-MAD relaxed them, and then, with every mass set to 25 u, melted the middle of the stack at 5000 K, held it at 3200 K for 4.5 ps, cooled it to 1400 K in 9 ps and then to 100 K, and relaxed it. r²SCAN in our DFT code at 500 eV (PAW, Γ point, dipole correction) then relaxed it for up to 12 steps, towards 0.12 eV/Å. Atoms tagged 0 stayed where the potentials put them, and those tagged 2 moved as one body. The undoped stacks' and crystalline oxides' values were calculated beforehand in our DFT code, with the same PAW files. A threshold shift is the vacuum step of a blank, which is the same stack with a layer of HfO₂, less this stack's. The learned potential is poor for open 4f shells, so it melted Lu in place of Tm, and only the DFT relaxation tells the two apart. There Tm is trivalent, with its 4f electrons held in the core, so their levels are left out of the gap.", "check_against_measurements": "This method missed its check: for six elements, differences between mean shifts were 0.32 V off, where 0.25 was allowed and predicting no change gives 0.44. That supports a large change's direction, and not its size. The other quantities are unchecked. No measured shift was compared for Tm. No measured shift was compared for Zr.", "limits": "There is no silicon channel, gate metal or fixed charge, and the layer was put at the interface by hand. The potentials have no explicit long-range electrostatics. PET-MAD's energies favour large dipoles more than r²SCAN's do, so it probably exaggerates differences between layers. The slab's free faces can set its gap. The melt's height is fixed by an assumed volume for each oxide, which the added thickness mostly repeats.", "note": "This is one small glass. Its step scatters from glass to glass by 0.6 to 1.2 V, depending on the layer, so only the mean of many is a prediction. A state's shares are as our DFT code divides it among the atoms, and another division would give other shares.", "caution": "Some of these results are doubtful; see the notes after them.", "zero_of_the_shifts": "The blank only adds HfO₂ to HfO₂, which should shift nothing, yet its vacuum step lies 0.26 ± 0.05 V from that of the stack with no layer, for an unknown cause. So the zero of these shifts is unsure by about that much, and those from the blank were mostly more negative than the measured ones. This layer's mean shift is negative from the blank and positive from the stack with no layer, so the calculation doesn't show which way it moves a threshold.", "threshold_shift_of_all_cells_V": {"mean": -0.135, "standard_error": 0.071, "cells": 128, "mean_from_the_stack_with_no_layer": 0.13}, "r2SCAN": {"vacuum_step_hafnia_less_silica_eV": -0.747, "slab_gap_eV": 4.098, "highest_filled_state_shares": {"Si": 0.01, "O": 0.96, "Hf": 0.01, "Tm": 0.01, "Zr": 0.02}, "lowest_empty_state_shares": {"Si": 0.04, "O": 0.37, "Hf": 0.01, "Tm": 0.01, "Zr": 0.57}, "threshold_shift_V": -1.166, "largest_force_left_eV_per_angstrom": 0.112, "dopants": {"Tm": {"effective_coordination_number": 4.94, "oxygen_bond_angstrom": 2.194, "share_of_its_oxygens_on_Si": 0.65, "share_of_its_oxygens_on_Hf": 0.5}, "Zr": {"effective_coordination_number": 4.87, "oxygen_bond_angstrom": 2.056, "share_of_its_oxygens_on_Si": 0.57, "share_of_its_oxygens_on_Hf": 0.38}}, "Si_O_Si_bridges": 37, "oxygens_on_one_Si": 22, "O_O_bonds": 0}, "structure_from_the_learned_potentials": {"cell_angstrom": [10.5, 10.5, 29.0], "elements": "Si Si O O O O Si Si O Si Si Si O O Si O O O O O Si Si Si O Si Si O O Si Si O Si O O O O O Si Si O O O O O O O O O O O Si O Si O O O Si O O O Si O O O O O O O O Si Si O O O O O O O O Hf Hf O Hf Hf O O Hf O O Hf Hf O O O Hf O O O O O O O Hf O O Hf Hf Hf Hf O O Hf Hf O O O Hf Hf O O O O O O Hf O O Hf Hf O O O O Hf O O Hf O O O Hf O Hf O Tm O O O O Tm Zr O O O Zr O O Zr O Tm Zr O O Tm O O", "tags": "0101000101110111110101010110000011101111000110111011010110100001100110101222221122222221122112121212111111122221122122211121221212122111112211111111111111111111111111", "positions_angstrom": [[0.085, 1.847, 6.188], [1.026, 8.145, 9.211], [5.733, 1.923, 8.851], [1.341, 2.548, 10.954], [9.48, 2.924, 5.557], [9.494, 8.159, 6.128], [8.336, 3.964, 6.184], [7.264, 8.13, 12.293], [6.788, 7.422, 5.898], [2.934, 2.31, 11.089], [6.888, 1.941, 9.985], [3.931, 3.755, 15.445], [6.843, 3.628, 5.609], [1.396, 7.633, 12.822], [4.722, 6.806, 10.921], [1.178, 5.242, 11.292], [5.476, 5.509, 10.34], [1.406, 9.038, 10.479], [8.656, 5.58, 6.08], [8.461, 0.93, 18.202], [0.212, 9.227, 6.479], [0.361, 3.836, 11.066], [4.4, 2.756, 8.456], [9.956, 3.526, 12.361], [8.275, 7.118, 6.56], [8.668, 7.086, 9.705], [5.742, 7.514, 11.991], [4.267, 8.167, 5.117], [3.259, 9.254, 5.867], [3.869, 7.798, 8.235], [1.657, 8.867, 5.756], [5.261, 3.991, 5.87], [1.047, 3.579, 17.772], [8.14, 5.678, 10.27], [7.663, 7.296, 13.642], [4.216, 2.88, 5.245], [3.49, 6.369, 11.937], [4.013, 8.812, 15.101], [6.886, 4.925, 10.963], [3.573, 3.032, 9.781], [1.594, 2.156, 5.639], [10.28, 0.24, 5.992], [2.362, 7.375, 8.663], [4.556, 7.87, 9.715], [8.121, 8.101, 10.896], [8.092, 7.309, 8.18], [8.368, 1.601, 9.369], [3.082, 0.694, 11.506], [7.02, 3.417, 10.547], [3.715, 9.208, 7.438], [7.056, 4.855, 16.695], [6.814, 5.069, 12.55], [5.203, 6.975, 5.796], [8.183, 1.404, 13.461], [8.313, 3.641, 7.764], [5.784, 0.923, 18.043], [6.874, 0.71, 12.833], [0.012, 2.103, 7.79], [10.284, 7.152, 9.586], [4.516, 6.73, 7.236], [3.172, 1.799, 5.916], [5.078, 5.465, 5.17], [3.427, 1.845, 7.527], [8.21, 6.006, 16.566], [10.002, 3.774, 9.706], [3.462, 0.288, 5.36], [4.916, 3.97, 7.483], [3.585, 2.978, 12.356], [6.512, 1.05, 11.282], [9.313, 2.744, 8.658], [1.903, 6.084, 12.488], [0.502, 9.185, 8.098], [0.336, 5.808, 16.414], [4.425, 4.344, 22.07], [1.948, 2.589, 23.828], [4.757, 6.094, 23.882], [10.007, 2.586, 23.883], [1.948, 6.091, 23.829], [3.108, 4.95, 16.157], [9.7, 6.324, 18.011], [3.314, 9.591, 22.355], [7.197, 9.592, 23.827], [5.902, 7.84, 23.457], [0.651, 4.336, 23.458], [4.425, 0.842, 22.071], [1.897, 7.841, 21.869], [0.65, 7.837, 23.456], [3.59, 4.361, 18.555], [8.375, 9.641, 20.163], [0.653, 0.837, 23.458], [8.565, 9.59, 22.355], [9.726, 8.349, 15.443], [5.663, 7.723, 18.308], [9.677, 0.838, 22.07], [10.016, 1.981, 13.546], [7.147, 7.837, 21.87], [6.276, 4.874, 18.173], [1.948, 9.589, 23.828], [8.382, 8.086, 18.073], [7.199, 6.092, 23.829], [0.397, 8.028, 18.105], [3.091, 9.569, 20.187], [7.369, 4.261, 19.763], [5.896, 5.745, 15.901], [5.944, 2.708, 19.829], [1.771, 7.78, 19.71], [1.926, 4.342, 19.716], [3.314, 6.093, 22.355], [5.9, 0.84, 23.457], [4.756, 9.59, 23.882], [7.195, 2.589, 23.827], [1.193, 4.088, 15.841], [9.764, 9.671, 18.578], [10.008, 6.088, 23.88], [1.897, 4.34, 21.872], [5.307, 7.961, 14.604], [8.564, 2.587, 22.356], [8.564, 6.088, 22.355], [4.754, 2.593, 23.883], [3.228, 0.85, 18.332], [0.604, 2.574, 20.057], [7.438, 9.944, 15.918], [9.675, 4.336, 22.071], [8.436, 2.531, 20.208], [3.314, 2.592, 22.355], [7.147, 0.839, 21.871], [4.428, 9.834, 16.285], [5.899, 4.341, 23.458], [9.888, 2.498, 18.524], [7.145, 4.342, 21.872], [8.041, 6.198, 20.125], [1.897, 0.842, 21.87], [9.676, 7.839, 22.068], [7.066, 8.022, 19.676], [4.775, 2.804, 16.462], [2.985, 6.128, 20.279], [7.033, 0.895, 19.689], [10.332, 2.748, 15.285], [4.426, 7.842, 22.068], [10.007, 9.588, 23.882], [1.793, 0.792, 19.775], [0.582, 5.91, 19.49], [4.397, 2.503, 18.534], [5.854, 9.7, 19.899], [6.602, 1.368, 16.084], [2.933, 7.725, 15.589], [2.679, 2.754, 15.006], [3.115, 2.525, 20.234], [3.104, 7.921, 18.227], [0.995, 7.302, 15.051], [7.853, 8.12, 15.669], [0.701, 0.43, 13.131], [1.568, 5.4, 13.927], [7.142, 9.632, 12.788], [1.885, 9.642, 12.263], [8.956, 4.339, 18.464], [0.567, 9.581, 20.083], [5.686, 6.037, 13.879], [7.413, 3.373, 16.225], [3.692, 1.391, 13.662], [4.389, 9.551, 18.393], [5.744, 1.118, 13.934], [3.308, 9.678, 13.834], [4.267, 6.192, 17.598], [4.73, 4.309, 14.179], [0.481, 0.751, 18.138]]}, "structure_after_r2SCAN": {"cell_angstrom": [10.5, 10.5, 29.0], "elements": "Si Si O O O O Si Si O Si Si Si O O Si O O O O O Si Si Si O Si Si O O Si Si O Si O O O O O Si Si O O O O O O O O O O O Si O Si O O O Si O O O Si O O O O O O O O Si Si O O O O O O O O Hf Hf O Hf Hf O O Hf O O Hf Hf O O O Hf O O O O O O O Hf O O Hf Hf Hf Hf O O Hf Hf O O O Hf Hf O O O O O O Hf O O Hf Hf O O O O Hf O O Hf O O O Hf O Hf O Tm O O O O Tm Zr O O O Zr O O Zr O Tm Zr O O Tm O O", "tags": "0101000101110111110101010110000011101111000110111011010110100001100110101222221122222221122112121212111111122221122122211121221212122111112211111111111111111111111111", "positions_angstrom": [[0.085, 1.847, 6.188], [1.068, 8.191, 9.219], [5.733, 1.923, 8.851], [1.381, 2.572, 10.911], [9.48, 2.924, 5.557], [9.494, 8.159, 6.128], [8.336, 3.964, 6.184], [7.433, 8.239, 12.234], [6.788, 7.422, 5.898], [2.979, 2.373, 11.094], [6.91, 1.983, 9.959], [4.29, 3.928, 15.382], [6.843, 3.628, 5.609], [1.599, 7.711, 12.735], [4.871, 6.9, 10.883], [1.316, 5.29, 11.232], [5.638, 5.633, 10.271], [1.48, 9.133, 10.441], [8.656, 5.58, 6.08], [8.944, 1.181, 18.051], [0.212, 9.227, 6.479], [0.446, 3.905, 11.019], [4.4, 2.756, 8.456], [10.085, 3.655, 12.356], [8.275, 7.118, 6.56], [8.746, 7.127, 9.67], [5.89, 7.64, 11.943], [4.267, 8.167, 5.117], [3.259, 9.254, 5.867], [3.869, 7.798, 8.235], [1.657, 8.867, 5.756], [5.261, 3.991, 5.87], [1.49, 3.84, 17.673], [8.293, 5.704, 10.231], [7.896, 7.388, 13.539], [4.216, 2.88, 5.245], [3.648, 6.429, 11.866], [4.328, 8.954, 15.022], [7.013, 4.988, 10.893], [3.631, 3.107, 9.798], [1.594, 2.156, 5.639], [10.28, 0.24, 5.992], [2.362, 7.375, 8.663], [4.602, 7.943, 9.682], [8.216, 8.191, 10.806], [8.092, 7.309, 8.18], [8.379, 1.596, 9.351], [3.251, 0.77, 11.43], [7.057, 3.481, 10.452], [3.715, 9.208, 7.438], [7.466, 5.078, 16.59], [7.001, 5.158, 12.471], [5.203, 6.975, 5.796], [8.388, 1.523, 13.444], [8.313, 3.641, 7.764], [6.252, 1.164, 17.912], [7.072, 0.813, 12.817], [0.012, 2.103, 7.79], [10.356, 7.179, 9.583], [4.516, 6.73, 7.236], [3.172, 1.799, 5.916], [5.078, 5.465, 5.17], [3.427, 1.845, 7.527], [8.561, 6.286, 16.502], [10.035, 3.776, 9.693], [3.462, 0.288, 5.36], [4.916, 3.97, 7.483], [3.501, 3.059, 12.413], [6.604, 1.134, 11.295], [9.313, 2.744, 8.658], [2.073, 6.153, 12.404], [0.502, 9.185, 8.098], [0.674, 6.003, 16.322], [4.954, 4.618, 21.926], [2.478, 2.863, 23.684], [5.287, 6.368, 23.738], [10.536, 2.86, 23.738], [2.478, 6.365, 23.684], [3.482, 5.16, 16.041], [10.097, 6.582, 17.934], [3.844, 9.865, 22.211], [7.727, 9.866, 23.682], [6.432, 8.114, 23.312], [1.18, 4.61, 23.313], [4.954, 1.116, 21.927], [2.426, 8.115, 21.725], [1.179, 8.111, 23.312], [4.036, 4.595, 18.415], [8.882, 9.898, 20.024], [1.182, 1.111, 23.314], [9.095, 9.864, 22.211], [10.028, 8.573, 15.241], [6.132, 7.972, 18.158], [10.206, 1.112, 21.926], [10.246, 2.105, 13.519], [7.677, 8.111, 21.725], [6.711, 5.09, 18.075], [2.478, 9.863, 23.684], [8.833, 8.385, 17.924], [7.728, 6.366, 23.685], [0.849, 8.266, 17.935], [3.606, 9.846, 20.053], [7.861, 4.51, 19.63], [6.254, 5.879, 15.792], [6.455, 2.949, 19.716], [2.244, 8.027, 19.568], [2.392, 4.593, 19.58], [3.843, 6.367, 22.211], [6.429, 1.114, 23.313], [5.286, 9.864, 23.738], [7.724, 2.863, 23.683], [1.549, 4.287, 15.725], [10.257, 9.928, 18.43], [10.537, 6.362, 23.736], [2.427, 4.614, 21.728], [5.643, 8.124, 14.562], [9.093, 2.861, 22.212], [9.094, 6.362, 22.21], [5.284, 2.867, 23.739], [3.714, 1.125, 18.206], [1.099, 2.827, 19.945], [7.737, 10.138, 15.816], [10.204, 4.61, 21.927], [8.941, 2.786, 20.071], [3.844, 2.866, 22.211], [7.676, 1.113, 21.726], [4.709, 10.054, 16.143], [6.429, 4.615, 23.314], [10.372, 2.742, 18.411], [7.674, 4.616, 21.728], [8.563, 6.471, 19.938], [2.427, 1.116, 21.726], [10.205, 8.113, 21.924], [7.544, 8.294, 19.522], [5.224, 3.044, 16.37], [3.498, 6.396, 20.116], [7.537, 1.146, 19.544], [10.698, 2.896, 15.209], [4.955, 8.116, 21.924], [10.536, 9.862, 23.738], [2.288, 1.051, 19.639], [1.066, 6.18, 19.361], [4.893, 2.766, 18.439], [6.354, 9.959, 19.759], [7.004, 1.614, 15.93], [3.293, 7.837, 15.538], [3.035, 2.894, 15.073], [3.617, 2.789, 20.107], [3.565, 8.205, 18.108], [1.311, 7.5, 14.988], [8.168, 8.322, 15.555], [0.998, 0.585, 13.139], [1.805, 5.504, 13.867], [7.385, 9.743, 12.744], [2.077, 9.743, 12.194], [9.417, 4.576, 18.323], [1.07, 9.826, 19.927], [5.945, 6.162, 13.809], [7.867, 3.616, 16.1], [3.852, 1.462, 13.695], [4.858, 9.82, 18.267], [5.94, 1.234, 13.896], [3.554, 9.729, 13.73], [4.674, 6.442, 17.48], [5.016, 4.414, 14.048], [0.974, 1.013, 18.015]]}, "notes_on_the_results": {"known_limit": "Where our DFT code holds a lanthanide's 4f shell in the core, it uses pslibrary's PAW files with an added f projector. That projector was set by agreement with VASP, so a repeat in VASP isn't wholly independent. "}, "run_times": ["melt and quench of 2 cells with the learned potential PET-MAD, 64 runs (166 atoms): 2,627 to 6,850 s each on 4 vCPUs (AMD EPYC, Intel Xeon).", "r²SCAN relaxation in our DFT code, 128 runs (166 atoms): 137 to 1,995 s each on 16 vCPUs (AMD EPYC, Intel Xeon).", "HSE06 single point in our DFT code, 4 runs (166 atoms): 693 to 1,357 s each on 16 vCPUs (AMD EPYC, Intel Xeon)."]}